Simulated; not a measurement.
{"formula": "Hf2TcRu", "space_group": "Fm-3m", "property": "orbital make-up of the electronic states", "method": {"name": "r²SCAN, with Löwdin's projections of the states", "program": "our DFT code", "known_error": "In our tests on 61 crystals, our DFT code and VASP agreed within 0.05 eV on a centre and 1 point on a share nine times in ten, but another choice of orbitals often changes a share by 10 to 60% of itself, and typically moves a centre by 0.1 eV, or by 0.3 for an early metal's d and 0.7 for a metal's p."}, "notes": ["Our DFT code projects the states on free atoms' orbitals, made orthogonal by Löwdin's method, and our own script averages over energy, so counts and shares are approximate.", "A shell's centre is the mean energy of the middle 80% of its filled states, over all its element's atoms, and its marks are the means around their 10% and 90% points. Its count includes its share of the bonds, so a formally empty shell has one too.", "Energies are from the Fermi level, and states are counted down to −12 eV, or −17 for Hf 5d. A shell may have gaps between its marks, so its centre is a mean and needn't be a level. Weight in a distant band can pull a mark far out, and the centre too.", "Densities of states are of both spins, and are converged to about 5%, except beside narrow peaks and in dips. Those at the Fermi level are averaged over about 0.1 eV, so beside a steep edge they take in its tail.", "The rest of the states lies in shells that aren't named, such as most elements' outer s, or in no orbital, as between the atoms. Most metals' empty p shells aren't projected on, so their neighbours' counts and shares take in part of that weight.", "These states are calculated without spin–orbit coupling, which would split Hf 5d."], "structure": {"cell": {"a": 6.473}, "sites": [["Hf", "8c", 0.25, 0.25, 0.25], ["Tc", "4a", 0, 0, 0], ["Ru", "4b", 0.5, 0.5, 0.5]], "relaxed_in": "r²SCAN", "starting_structure": "a calculated one from the Materials Project"}, "values": {"filled_shells": {"Hf 5d": {"electrons_per_atom": 2.9, "centre_eV": -2.16, "lower_mark_eV": -3.9, "upper_mark_eV": -0.6}, "Tc 4d": {"electrons_per_atom": 6.3, "centre_eV": -1.58, "lower_mark_eV": -3.5, "upper_mark_eV": -0.4}, "Ru 4d": {"electrons_per_atom": 7.4, "centre_eV": -2.18, "lower_mark_eV": -3.7, "upper_mark_eV": -0.7}}, "states_at_the_fermi_level_per_eV_per_atom": 0.54, "mean_states_per_eV_per_atom_in_ranges_from_the_fermi_level": {"−1.5 to 0 eV": 1.44, "−0.3 to 0 eV": 0.95, "0 to 0.3 eV": 0.34, "0 to 1.5 eV": 0.22}, "shares_at_the_fermi_level_percent": {"Tc 4d": 32, "Hf 5d": 26, "Ru 4d": 24, "the rest": 19}, "states_at_the_fermi_level_per_eV_per_atom_of_its_element": {"Hf 5d": 0.27, "Tc 4d": 0.68, "Ru 4d": 0.51}}, "ground_state": {"method": "r²SCAN", "program": "our DFT code", "energy_above_hull_meV_per_atom": 0, "magnetic_order": "none"}, "notes_on_the_results": {"notes": ["Within 1.5 eV of the Fermi level the density of states, per eV and atom and averaged over about 0.1 eV, is highest (1.99) at −0.90 eV. It stays above half of that from −1.58 to −0.12 eV, which reaches beyond those 1.5 eV. Within 1.5 eV of the Fermi level it is lowest (0.12) at +1.00 eV."]}, "run_times": {"this_property": ["Our DFT code, r²SCAN single point with density of states (4 atoms, 10×10×10 k-mesh, 18×18×18 k-mesh for the density of states): 19 s on 4 vCPUs (Intel Xeon)."]}}